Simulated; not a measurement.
{"property": "capture of carriers at a defect's level", "host": "β-Ga₂O₃", "formula": "Ga2O3", "space_group": "C2/m", "defect": "N on a site of O next to an interstitial H", "symbol": "N_O–H_i", "level": "(+3/+2)", "lies_on": "site 1 of O's 3 kinds (3 Ga at a mean 1.91 Å in the crystal)", "method": "Every value is calculated by DFT, and not measured, in our plane-wave PAW DFT code. Each is under its method's name: the screened hybrid HSE06; DD-r²SCAN, which is r²SCAN with a share of 1/ε∞ = 0.265 of unscreened exact exchange; the middle-range hybrid HISS; or plain r²SCAN, whose gap is too narrow. The cell has 170 sites, on r²SCAN's lattice, with one mean-value k-point and smooth cutoffs centred on 510 eV (HSE06 and HISS) and 540 eV (DD-r²SCAN and r²SCAN). Each charge's start came from a search of many sites, shapes and spins in r²SCAN and HSE06, on an earlier build. HSE06 relaxed those starts. To find two states that a downhill path joins, one charge's structure is then given the other charge and relaxed. Each method relaxed both states at those spins, and followed each along the line through the minima, with closed shells kept unpolarised. Lower electronic states were searched for at both minima's structures, and not at the other points. The points take a looser SCF tolerance than the default, which moved a test's energy by under 0.2 meV. Where the carrier leaves its orbital on the defect, the difference of the two curves is extended as a straight line. Levels have Kumagai and Oba's correction (Phys. Rev. B 89, 195205), and count from that method's own band edges. The ions beyond the cell are added, as a second vibration that a point charge displaces, to the relaxation energies, Huang–Rhys factors, light, barriers and cross-sections. Cross-sections follow Alkauskas, Yan and Van de Walle (Phys. Rev. B 90, 075202), on each method's anharmonic curves. All take HSE06's electron–phonon coupling with the bands within 26 meV of the edge, uncorrected for the cell's charge, and a point charge's Sommerfeld factor at HSE06's harmonic mean mass. That analysis is by our own code. There is no spin–orbit coupling, dispersion term, vibrational entropy or narrowing of the gap by vibrations.", "lab_check": {"result": "This kind missed most of the marks that were set before it was compared with measurements. Only its levels passed. The figures are HSE06's, mostly for Si, Ge and GaN, and no gate oxide or silicon nitride was checked.", "levels": "Passed in HSE06 and DD-r²SCAN, and missed in the other two. 55 of 57 were found, and missed by 0.13 eV on average (10% of the gap), and by up to 0.67. DD-r²SCAN's missed by 0.13, HISS's by 0.18 and r²SCAN's by 0.28. Differences within a host missed by 0.14 eV, which is 90% of their mean size, though those over 0.2 eV had the right sign in 93% of pairs. The only three in oxides (Ga₂O₃ and ZnO) were all about 0.4 eV too shallow (34 to 71% of their depth). HSE06's gaps of GaN and AlN are 8% too narrow, and the other hybrids' 5 to 16% too wide. Oxides' gaps may be further off.", "relaxation_energies": "Missed. 20 were too large by 0.17 eV on average (53% of the measured mean), as an offset and not a factor, and the other hybrids' were larger still. In GaN about 0.07 eV of that comes from how the measured ones are defined. Changes within a host were good to 28%, and those over 0.1 eV had the right sign in 96% of pairs. Ten phonon energies were 37% too low, largely as they leave out the ions beyond the cell.", "light": "Missed. All 16 energies were too low, by 0.45 eV on average (17%; DD-r²SCAN's missed by 12% and HISS's by 11%) and by up to 1.3 in ZnO, though changes over 0.2 eV within a host all had the right sign. Ten widths in GaN were within 11% on average, but their order was unreliable.", "cross_sections": "Missed badly. 30 of 44 got a value. The 16 that release under three times their relaxation energy were off by a median factor of 10, and by up to 10⁵. The other 14 were off by a median factor of about 6,000, and by up to 10¹⁰ or more, nearly all too low, as were all 7 at attractive centres.", "barriers": "Missed. The cross-sections' own had a value for only 11, which missed by 0.02 eV on average, or as much as their size. Of the 16 classical barriers on the curves, 8 were under 0.1 eV, and the rest were 0.12 to 2.3 eV. So a high barrier or a small cross-section here doesn't show that the real capture is slow."}, "known_error": "A random sample, of 69 levels of 25 defects, was repeated in HSE06 in a cell about twice as large, at one k-point. In gaps over 2 eV the levels moved by 0.3% of the gap on average, the relaxation energies by 1.5% of their mean and the barriers by 5% of theirs. In narrower gaps those were 1.3%, 7% and 27%, the last mostly in a few cases. Cross-sections typically moved under twofold, but at worst by over 10⁵ (in Ge). By the later, fuller set of those repeats, about one in nine distances between the minima, and one in seven Huang–Rhys factors, moved by 10% or more. Searching 26 crossings in all coordinates changed their barriers by about 20% of their mean, and lowered 5 by over 0.1 eV. In a small cell, VASP's HSE06 repeated 172 sums of the two relaxation energies to 0.3% of their mean in the wider gaps, and to 0.5% in the narrower. In one more it ended in another electronic state, and was 55% higher. A barrier that rests on an extended curve is rough. Searching 61 defects again, with three times the random moves, found a lower state at 7 of their 183 stable charges (4%).", "definitions": "Q is the mass-weighted distance along the straight line from the higher charge's minimum (x = 0) to the lower's (x = 1). A charge's relaxation energy is its energy at the other's structure above its own minimum. Its phonon energy is from the cell's curvature along Q about that minimum, and its Huang–Rhys factor counts the phonons in its relaxation. A barrier on the curves is the least classical energy at which the two states meet, with the carrier at its band's edge. Tunnelling or a crossing off the line can make a real activation energy far lower, and a repulsive centre's field adds to it. Marcus's is (released − λ)²/4λ, for the mean relaxation energy λ, where the two are within twofold. A capture is inverted if it releases more than the final charge's relaxation energy. Light's energies are vertical ones, between the level and that band's edge. They're given where they lie in the gap and both charges keep the carrier on the defect, and don't show that it glows. A width is at half height, for a Gaussian. It takes one vibration along the line for all those in the cell, and so is narrower than they would give wherever soft and stiff ones both take part. A cross-section is for direct capture by many phonons alone, into one final structure, and is the coefficient over √(3kT/m), with the density-of-states mass. It leaves out capture through excited or hydrogen-like states, other vibrations, Auger capture and light, so a real one can be far larger. The carrier is taken to be in its band, though many oxides trap holes by themselves. A host's atom between the sites, with an empty site beside it, has sometimes just swung aside by about 1 Å, with its bonds whole. A small v is a vacancy.", "notes_with_values_in_HSE06_unless_they_name_another_method": ["In this host HSE06 traps a hole with no defect, about 0.24 eV from its band's edge. So a defect binds one only by as much as its level is deeper than that.", "Some of these results are doubtful; see the notes after them."], "band_gap_eV": {"HSE06": 4.21, "DD-r²SCAN": 5.54, "HISS": 5.39, "r²SCAN": 3.02}, "level_above_valence_band_eV": {"HSE06": 1.88, "DD-r²SCAN": 2.68, "HISS": 2.61, "r²SCAN": 0.95}, "distance_between_the_minima_u½Å": {"HSE06": 4.15, "DD-r²SCAN": 4.1, "HISS": 4.38, "r²SCAN": 3.87}, "longest_move_of_an_atom_Å": {"HSE06": 0.41, "DD-r²SCAN": 0.42, "HISS": 0.43, "r²SCAN": 0.39}, "part_of_each_relaxation_energy_from_ions_beyond_the_cell_eV": 0.3, "states": [{"charge": 3, "net_spin_μB": 1, "structure_in_HSE06": "One H lies between the sites, with 1 O at 0.98 Å. One N lies 0.89 Å from a 3-fold site of O, with 1 O at 1.34 Å and 2 Ga at 1.96 to 2.07 Å. Those two atoms are 2.98 Å apart. Of the host's other atoms, these have drawn apart: O–Ga from 1.94 to 3.09 Å.", "relaxation_is_a_rough_one_from_an_extended_curve_in": "r²SCAN", "relaxation_energy_eV": {"HSE06": 1.83, "DD-r²SCAN": 1.94, "HISS": 2.03, "r²SCAN": 1.65}, "phonon_energy_meV": {"HSE06": 29, "DD-r²SCAN": 30, "HISS": 29, "r²SCAN": 30}, "Huang_Rhys_factor": {"HSE06": 56.0, "DD-r²SCAN": 58.0, "HISS": 63.0, "r²SCAN": 49.0}}, {"charge": 2, "net_spin_μB": 0, "structure_in_HSE06": "One O lies between the sites, with 1 N at 1.51 Å and 2 Ga at 1.90 to 2.27 Å. One H lies between the sites, with 1 O at 0.98 Å. One N lies 0.51 Å from a 3-fold site of O, with 1 O at 1.51 Å and 2 Ga at 1.90 to 1.98 Å. A 3-fold site of O is empty, 1.16 Å from the O, 2.56 Å from the H and 2.60 Å from the N.", "relaxation_energy_eV": {"HSE06": 1.51, "DD-r²SCAN": 1.56, "HISS": 1.57, "r²SCAN": 1.45}, "phonon_energy_meV": {"HSE06": 26, "DD-r²SCAN": 26, "HISS": 26, "r²SCAN": 26}, "Huang_Rhys_factor": {"HSE06": 50.0, "DD-r²SCAN": 52.0, "HISS": 54.0, "r²SCAN": 47.0}}], "electron_capture": {"reaction": "N_O–H_i(+3) + e⁻ → N_O–H_i(+2)", "centre": "attractive", "energy_released_eV": {"HSE06": 2.33, "DD-r²SCAN": 2.86, "HISS": 2.78, "r²SCAN": 2.07}, "barrier_on_the_curves_eV": {"HSE06": 0.16, "DD-r²SCAN": 0.4, "HISS": 0.36, "r²SCAN": 0.1}, "Marcus's_barrier_eV": {"HSE06": 0.07, "DD-r²SCAN": 0.18, "HISS": 0.13, "r²SCAN": 0.04}, "emitted_light_eV": {"HSE06": 0.82, "DD-r²SCAN": 1.29, "HISS": 1.21, "r²SCAN": 0.62}, "its_width_at_0_K_eV": {"HSE06": 0.52, "DD-r²SCAN": 0.53, "HISS": 0.52}, "absorbed_light_that_frees_the_carrier_eV": {"HSE06": 4.15, "DD-r²SCAN": 4.79, "HISS": 4.81}, "doubts_on_the_cross_section": "With the coupling at N_O–H_i(+3) instead, HSE06 gives 1.9e-15 cm². An attractive centre often captures much faster through its hydrogen-like states.", "direct_multiphonon_cross_section_at_300_K_cm²": {"HSE06": 1.7e-16, "DD-r²SCAN": 8.6e-19, "HISS": 2.5e-18, "r²SCAN": 7.7e-16}, "its_range_among_the_hybrids_in_decades": 2.3, "in_HSE06": {"coupling_eV_per_u½Å": 0.0047, "coupling_taken_at": "N_O–H_i(+2)", "Sommerfeld_factor_at_300_K": 23.0, "coefficient_at_300_K_cm³_per_s": 3.9e-09, "cross_section_cm²": {"150 K": 1.3e-16, "450 K": 2.6e-16}, "its_activation_energy_near_300_K_eV": 0.02}}, "hole_capture": {"reaction": "N_O–H_i(+2) + h⁺ → N_O–H_i(+3)", "centre": "repulsive", "energy_released_eV": {"HSE06": 1.88, "DD-r²SCAN": 2.68, "HISS": 2.61, "r²SCAN": 0.95}, "barrier_rests_on_an_extended_curve_in": "r²SCAN", "barrier_on_the_curves_eV": {"HSE06": 0.0, "DD-r²SCAN": 0.08, "HISS": 0.04, "r²SCAN": 0.08}, "Marcus's_barrier_eV": {"HSE06": 0.01, "DD-r²SCAN": 0.12, "HISS": 0.09, "r²SCAN": 0.06}, "emitted_light_eV": {"HSE06": 0.05, "DD-r²SCAN": 0.75, "HISS": 0.58}, "absorbed_light_that_frees_the_carrier_eV": {"HSE06": 3.39, "DD-r²SCAN": 4.25, "HISS": 4.18, "r²SCAN": 2.4}, "doubts_on_the_cross_section": "A point charge overstates the repulsion of so heavy or weakly screened a carrier.", "direct_multiphonon_cross_section_at_300_K_cm²": {"HSE06": 4.7e-24, "DD-r²SCAN": "under 1e-24", "HISS": 1.5e-24, "r²SCAN": "under 1e-24"}, "in_HSE06": {"coupling_eV_per_u½Å": 0.0053, "coupling_taken_at": "N_O–H_i(+3)", "Sommerfeld_factor_at_300_K": 2.8e-09, "coefficient_at_300_K_cm³_per_s": 2.8e-17, "cross_section_cm²": {"150 K": "under 1e-24", "450 K": 6.4e-23}, "its_activation_energy_near_300_K_eV": 0.18}}, "agreement_between_methods": {"the_level_lies": {"in the gap's lower half": "HSE06, DD-r²SCAN, HISS and r²SCAN"}, "the_lower_barrier_on_the_curves_is": {"the hole's": "HSE06, DD-r²SCAN and HISS", "neither, within 0.05 eV or both too high": "r²SCAN"}, "the_electron's_capture_is": {"inverted": "HSE06, DD-r²SCAN, HISS and r²SCAN"}, "the_hole's_capture_is": {"inverted": "HSE06, DD-r²SCAN and HISS", "not inverted": "r²SCAN"}, "range_of_λ_among_the_hybrids_as_percent_of_its_mean": 8}, "atoms_in_HSE06": {"orbital_that_takes_the_carrier": "By Löwdin's projections at x = 0.5 and one k-point, which can make like atoms differ, it has 57% on N1 (mostly p) and 22% on O2 (mostly p), and 1% on the half of the atoms that is furthest from the defect.", "bonds_and_near_distances_that_change_most_Å_from_+3_to_+2": ["Ga6–N1 3.035 → 2.333", "Ga6–O6 1.899 → 2.074", "O2–N1 1.336 → 1.509", "Ga7–O2 2.431 → 2.275", "O5–Ga8 2.237 → 2.092", "Ga2–N1 2.066 → 1.981"], "columns": "atom | place at x = 0, in Å from the defect's middle | move to x = 1, in Å | moments at x = 0 and 1, in μB | Bader charges likewise", "nearest_atoms": ["H1 | 0.24 1.47 -0.04 | 0.01 -0.09 0.03 | 0.00 0.00 | 0.61 0.61", "N1 | -0.24 -1.47 0.04 | -0.13 -0.34 0.20 | 0.60 0.00 | -0.50 -0.93", "O1 | -0.66 1.16 0.22 | 0.00 -0.06 0.01 | 0.01 0.00 | -1.30 -1.30", "O2 | 1.00 -1.08 -0.29 | -0.03 -0.20 0.07 | 0.26 0.00 | -0.80 -0.94", "O3 | 1.61 2.35 -0.82 | 0.00 0.01 0.00 | 0.00 0.00 | -1.34 -1.34", "Ga1 | -1.21 -2.06 -1.55 | -0.02 -0.01 0.12 | 0.02 0.00 | 1.93 1.92", "Ga2 | -1.08 -0.57 1.70 | 0.00 -0.03 -0.06 | 0.02 0.00 | 2.00 1.99", "Ga3 | -1.33 0.97 -1.57 | 0.00 -0.02 0.01 | 0.00 0.00 | 1.98 1.98", "Ga4 | 2.18 2.45 0.96 | 0.01 -0.03 0.00 | 0.00 0.00 | 1.97 1.97", "Ga5 | -1.13 2.58 1.62 | 0.00 -0.02 0.01 | 0.00 0.00 | 2.06 2.05", "O4 | 0.79 2.45 2.22 | 0.00 0.00 -0.01 | 0.00 0.00 | -1.34 -1.35", "Ga6 | -1.14 -3.80 1.76 | 0.15 0.17 -0.21 | 0.01 0.00 | 2.01 2.00", "O5 | 0.74 -3.55 2.18 | 0.09 -0.06 0.07 | 0.01 0.00 | -1.34 -1.34", "Ga7 | 2.02 -2.27 -2.15 | -0.08 0.00 0.12 | 0.00 0.00 | 2.04 2.04", "O6 | -1.26 -5.20 3.04 | 0.02 0.06 -0.09 | 0.00 0.00 | -1.35 -1.34", "Ga8 | 0.63 -5.19 3.71 | 0.00 0.04 -0.05 | 0.00 0.00 | 2.05 2.05"]}, "curves_in_HSE06": {"columns": "x | Q in u½Å | the cell's energy in eV above its own minimum, of N_O–H_i(+3) | of N_O–H_i(+2). Brackets mark a point that the curve leaves out, as one charge's electrons are changing their state there or before it, and a dash one that wasn't obtained.", "points": ["-1.14 | -4.75 | 2.609 | (5.435)", "-0.85 | -3.54 | 1.410 | (4.123)", "-0.57 | -2.36 | 0.612 | 3.010", "-0.29 | -1.20 | 0.153 | 2.029", "0.00 | 0.00 | 0.000 | 1.212", "0.25 | 1.04 | 0.107 | 0.682", "0.50 | 2.08 | 0.412 | 0.307", "0.75 | 3.11 | 0.893 | 0.079", "1.00 | 4.15 | 1.528 | 0.000", "1.34 | 5.54 | (2.562) | 0.179", "1.60 | 6.62 | (3.119) | 0.675", "1.80 | 7.49 | – | 1.489", "1.98 | 8.23 | – | 2.701"]}, "repeats": {"HSE06_in_80_sites_at_one_k_point": {"level_above_valence_band_eV": 1.88, "distance_u½Å": 4.42, "relaxation_energies_eV": [1.89, 1.52], "barriers_eV": {"electron": 0.17, "hole": 0.0}, "sum_of_that_cell's_own_two_relaxation_energies_at_those_structures_eV": {"HSE06 in our DFT code": 2.649, "HSE06 in VASP 6.6.1, at 600 eV": 2.646, "the RPA on HSE06's orbitals, in our DFT code, for which one k-point is rough, above all in a narrow gap": 2.68}}, "HSE06_in_340_sites_at_one_k_point": {"level_above_valence_band_eV": 1.88, "distance_u½Å": 4.18, "relaxation_energies_eV": [1.8, 1.51], "barriers_eV": {"electron": 0.16, "hole": 0.0}, "cross_sections_at_300_K_cm²": {"electron": 6e-17, "hole": 9.2e-24}}}, "host_crystal": {"primitive_cell_Å": ["0.0000 3.0398 0.0000", "-1.3888 0.0000 5.6410", "6.1283 -1.5199 0.0022"], "supercell_matrix": [[-2, -2, -1], [-4, 1, 0], [1, -1, -2]], "nearest_image_Å": 12.6, "means_over_directions_in_r²SCAN": {"optical_permittivity": 3.78, "static_permittivity": 11.0, "mean_longitudinal_optical_phonon_meV": 80}, "masses_of_one_band_and_valley_in_HSE06": {"electron": {"density_of_states": 0.27, "harmonic_mean": 0.27}, "hole": {"density_of_states": 3.7, "harmonic_mean": 3.6}}}, "notes_on_the_results": {"notes_with_values_in_HSE06_unless_they_name_another_method": ["This N_O–H_i(+2) lies 0.98 eV above the lowest that was found at that charge, which lies on site 3 of O's 3 kinds (3 Ga at a mean 1.87 Å in the crystal). The level between the two charges' lowest states, which needs a change of site, is at 0.90 eV from the valence band's edge.", "In the search for starts this pair at +3 and +2 lay above its separated parts at every Fermi level, so there it isn't bound, and would last only while they can't move."]}, "run_times": ["HSE06 relaxation and search for lower electronic states in our DFT code, 4 runs (171 atoms): 23 to 48 s each on one H100.", "HSE06 in our DFT code: both charges' relaxations, the points of both curves, and the searches for lower electronic states, 3 runs (81 to 341 atoms): 79 to 566 s each on one H100.", "HSE06 relaxation of the perfect supercell, and band edges in the primitive cell, in our DFT code, 3 runs (80 to 340 atoms): 13 to 27 s each on one H200.", "HSE06 electron–phonon couplings with the band edges in our DFT code, 2 runs (171 to 341 atoms): 170 to 809 s each on one H100.", "DD-r²SCAN in our DFT code: both charges' relaxations, the points of both curves, and the searches for lower electronic states (171 atoms): 248 s on one H100.", "DD-r²SCAN relaxation of the perfect supercell, and band edges in the primitive cell, in our DFT code (170 atoms): 17 s on one H200.", "HISS in our DFT code: both charges' relaxations, the points of both curves, and the searches for lower electronic states (171 atoms): 250 s on one H100.", "HISS relaxation of the perfect supercell, and band edges in the primitive cell, in our DFT code (170 atoms): 51 s on one H200.", "r²SCAN in our DFT code: both charges' relaxations, the points of both curves, and the searches for lower electronic states (171 atoms): 1,002 s on 32 vCPUs (AMD EPYC 9755).", "r²SCAN relaxation of the perfect supercell, and band edges in the primitive cell, in our DFT code (170 atoms): 20 s on 32 vCPUs (AMD EPYC).", "two points in the RPA on HSE06's orbitals in our DFT code, in the small cell, 2 runs (81 atoms): 118 to 208 s each on one H100."]}